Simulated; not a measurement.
{"formula": "LiHoGe", "space_group": "P-62m", "property": "shifts of the vibrations at Γ with pressure", "method": {"name": "harmonic modes at Γ, from force constants by perturbation theory in r²SCAN, in cells with 2% less and more volume, with the shape and atoms relaxed", "program": "Our DFT code, with our own scripts for the modes and their slopes", "known_error": "In our only test on a metal, Sb, the slope was nearly twice the measured one, while in 14 insulators without moments, half of 62 measured slopes, all under 10 cm⁻¹ per GPa, were met within 0.4."}, "notes": ["A Grüneisen parameter is −d ln ν/d ln V, and a slope is that times the frequency over the bulk modulus, both at zero pressure and 0 K.", "In our tests, two codes' Grüneisen parameters differed by up to 0.15 for lines above 170 cm⁻¹, and mostly by up to 0.4 for those from 90 to 150, and none under 90 was compared. For a line near 90 cm⁻¹ that pressure softens fast, they were −5.9 and −4.4.", "In our tests on 20 non-magnetic metals in r²SCAN, 1.5 times the k-points along each axis changed the highest line's Grüneisen parameter by 3% or less in 18, and by 10 and 14% in the other two.", "The k-points can move a metal's low modes far: in our tests a denser mesh raised one by half in one metal, and made a large imaginary one real in another.", "Our tests of these vibrations against measurement had no crystal with a partly filled 4f shell in the core.", "The remaining notes are on the crystal's structure and ground state.", "Ho is calculated as trivalent, with its 4f electrons held in the core, so their moment and levels are left out. Its PAW file is pslibrary's, regenerated with an added f projector that was set by agreement with VASP."], "caution": "Some of these results are doubtful; see the notes after them.", "structure": {"cell": {"a": 7.019, "c": 4.212}, "sites": [["Li", "3f", 0.233, 0, 0], ["Ho", "3g", 0.5768, 0, 0.5], ["Ge", "1b", 0, 0, 0.5], ["Ge", "2c", "1/3", "2/3", 0]], "relaxed_in": "r²SCAN", "starting_structure": "a calculated one from the Materials Project"}, "values": {"highest_mode_slope_cm-1_per_GPa": 9.4, "highest_mode_gruneisen_parameter": 1.54, "least_gruneisen_parameter_of_modes_from_50_cm-1": 0.8, "modes": [{"frequency_cm-1": 77, "symmetry": "A1′", "allowed_in": "Raman", "gruneisen_parameter": 1.1, "slope_cm-1_per_GPa": 1.3, "kinetic_energy_and_motion": "Ho 100%"}, {"frequency_cm-1": 90, "symmetry": "E″", "allowed_in": "Raman", "gruneisen_parameter": 1.9, "slope_cm-1_per_GPa": 2.6, "kinetic_energy_and_motion": "Ho 100%"}, {"frequency_cm-1": 103, "symmetry": "E′", "allowed_in": "Raman and infrared", "gruneisen_parameter": 0.8, "slope_cm-1_per_GPa": 1.3, "kinetic_energy_and_motion": "Ho 85%"}, {"frequency_cm-1": 126, "symmetry": "A2″", "allowed_in": "infrared", "gruneisen_parameter": 0.9, "slope_cm-1_per_GPa": 1.8, "kinetic_energy_and_motion": "Ge 90%"}, {"frequency_cm-1": 131, "symmetry": "E′", "allowed_in": "Raman and infrared", "gruneisen_parameter": 1.8, "slope_cm-1_per_GPa": 3.7, "kinetic_energy_and_motion": "Ge 72%, Ho 27%"}, {"frequency_cm-1": 144, "symmetry": "A2′", "allowed_in": "neither Raman nor infrared", "gruneisen_parameter": 1.4, "slope_cm-1_per_GPa": 3.1, "kinetic_energy_and_motion": "Ho 98%"}, {"frequency_cm-1": 151, "symmetry": "E′", "allowed_in": "Raman and infrared", "gruneisen_parameter": 1.7, "slope_cm-1_per_GPa": 3.9, "kinetic_energy_and_motion": "Ge 82%, Ho 18%"}, {"frequency_cm-1": 163, "symmetry": "A2″", "allowed_in": "infrared", "gruneisen_parameter": 2.6, "slope_cm-1_per_GPa": 6.5, "kinetic_energy_and_motion": "Ge 75%, Ho 25%"}, {"frequency_cm-1": 164, "symmetry": "A1″", "allowed_in": "neither Raman nor infrared", "gruneisen_parameter": 1.9, "slope_cm-1_per_GPa": 4.9, "kinetic_energy_and_motion": "Ge 100%"}, {"frequency_cm-1": 164, "symmetry": "E′", "allowed_in": "Raman and infrared", "gruneisen_parameter": 1.0, "slope_cm-1_per_GPa": 2.6, "kinetic_energy_and_motion": "Ge 99%"}, {"frequency_cm-1": 318, "symmetry": "A2′", "allowed_in": "neither Raman nor infrared", "gruneisen_parameter": 0.92, "slope_cm-1_per_GPa": 4.5, "kinetic_energy_and_motion": "Li 98%; stretches Li–Ge"}, {"frequency_cm-1": 329, "symmetry": "E′", "allowed_in": "Raman and infrared", "gruneisen_parameter": 1.19, "slope_cm-1_per_GPa": 6.0, "kinetic_energy_and_motion": "Li 95%; stretches Li–Ge"}, {"frequency_cm-1": 371, "symmetry": "E′", "allowed_in": "Raman and infrared", "gruneisen_parameter": 1.28, "slope_cm-1_per_GPa": 7.3, "kinetic_energy_and_motion": "Li 100%; stretches Li–Ge"}, {"frequency_cm-1": 378, "symmetry": "E″", "allowed_in": "Raman", "gruneisen_parameter": 1.16, "slope_cm-1_per_GPa": 6.8, "kinetic_energy_and_motion": "Li 100%; stretches Li–Ge"}, {"frequency_cm-1": 396, "symmetry": "A2″", "allowed_in": "infrared", "gruneisen_parameter": 1.21, "slope_cm-1_per_GPa": 7.4, "kinetic_energy_and_motion": "Li 94%; stretches Li–Ge"}, {"frequency_cm-1": 399, "symmetry": "A1′", "allowed_in": "Raman", "gruneisen_parameter": 1.54, "slope_cm-1_per_GPa": 9.4, "kinetic_energy_and_motion": "Li 100%; stretches Li–Ge"}], "bulk_modulus_GPa": 65, "percent_change_of_axes_for_1_percent_of_volume": {"a": 0.39, "c": 0.23}}, "ground_state": {"method": "r²SCAN", "program": "our DFT code", "energy_above_hull_meV_per_atom": 0, "magnetic_order_without_4f_moments": "none"}, "notes_on_the_results": {"notes": ["If it's really a metal, free electrons largely hide the infrared lines.", "A separate calculation of its harmonic spectrum, by frozen waves, found no imaginary mode at its own wavevectors.", "The remaining notes are on the crystal's structure and ground state.", "Learned potentials relaxed some other structures of this formula and put them higher, and DFT didn't calculate them, so one may still be lower.", "The ground state's bands, in r²SCAN, touch or overlap only slightly, and that functional can close a real gap."]}, "run_times": {"this_property": ["Our DFT code, r²SCAN relaxation in a fixed cell, 5 runs (9 atoms, 588 k-points): from 6 s (1 step) to 29 s (3 steps) on 16 vCPUs, summing to 71 s.", "Our DFT code, r²SCAN DFPT Γ-point phonons with their ground state, 3 runs (9 atoms, 588 k-points): 5.0 to 9.4 min each on 16 vCPUs, summing to 22 min.", "Together these used 6.3 vCPU-hours."]}}